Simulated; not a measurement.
{"formula": "Sn3IrS8", "space_group": "R-3m", "property": "one free layer's structure and bands, and the energy to peel it off the crystal", "method": {"name": "r²SCAN+rVV10", "program": "dft", "known_error": "Layers with moments or a Hubbard U are all but untested against measurement, and in our tests of r²SCAN+rVV10 on others its exfoliation energies lay within the wide scatter of measurements for three crystals and 35% under the one measurement for a fourth, and of gapless layers only graphene has been compared, whose work function it put 0.3 eV too low."}, "notes": ["The layer's values leave out spin–orbit coupling.", "r²SCAN can give a metal moments that the real one lacks, so the layer's may be false, and so may the bands that it has with them.", "The shortest contact between the crystal's layers is S–S.", "The layer was relaxed with about 14 Å of vacuum between its images, keeping its symmetry, and wasn't tested for distortions or unstable vibrations. Its cell is converged to about 0.3% by its stress, with any steps made between relaxations in fixed cells.", "The space group and the ground state are the bulk crystal's, as are the sizes of the errors in the later notes, though their warnings about the method hold for the layer too."], "caution": "Some of these results are doubtful; see the notes after them.", "values": {"exfoliation_energy_meV_per_Å2": 19.2, "exfoliation_energy_meV_per_atom": 74, "exfoliation_energy_from_a_better_stacking_meV_per_Å2": 22.3, "layer_band_gap_eV": 0.0, "layer_states_at_fermi_level_per_eV_per_atom": 0.54, "layer_gap_of_one_spin_eV": 2.3, "layer_work_function_eV": 6.73, "layer_magnetic_order": "ferromagnetic", "layer_net_moment_μB_per_formula_unit": 1.0, "layer_thickness_between_outermost_nuclei_Å": 3.01, "layer_strain_when_freed_percent": -0.7, "layer_spacing_in_the_crystal_Å": 5.63, "shortest_contact_between_layers_Å": 3.42}, "structure": {"free_layer": {"layer_group_in_its_standard_setting": "p-3m1", "cell": {"a": 7.254, "b": 7.254, "gamma": 120.0}, "columns": ["element", "x", "y", "height_Å", "moment_within_its_sphere_μB"], "atoms": [["Sn", 0.0, 0.5, 0.0, 0.0], ["Sn", 0.5, 0.0, 0.0, 0.0], ["Sn", 0.5, 0.5, 0.0, 0.0], ["Ir", 0.0, 0.0, 0.0, 0.31], ["S", 0.3333, 0.6667, -1.504, 0.17], ["S", 0.311, 0.1555, -1.361, 0.02], ["S", 0.8445, 0.1555, -1.361, 0.02], ["S", 0.8445, 0.689, -1.361, 0.02], ["S", 0.1555, 0.311, 1.361, 0.02], ["S", 0.1555, 0.8445, 1.361, 0.02], ["S", 0.689, 0.8445, 1.361, 0.02], ["S", 0.6667, 0.3333, 1.504, 0.17]], "relaxed_in": "r²SCAN+rVV10"}, "bulk_crystal": {"cell": {"a": 7.305, "c": 16.887}, "sites": [["Sn", "9d", 0.5, 0, 0.5], ["Ir", "3b", 0, 0, 0.5], ["S", "6c", 0, 0, 0.2546], ["S", "18h", 0.1552, 0.8448, 0.5795]], "relaxed_in": "r²SCAN+rVV10", "starting_structure": "a calculated one from the Alexandria database"}}, "ground_state": {"method": "r²SCAN+rVV10", "program": "dft", "energy_above_hull_meV_per_atom": 43, "magnetic_order": "none"}, "notes_on_the_results": {"notes": ["By an estimate from runs of rigid layers, the crystal would gain 3.1 meV/Å² by sliding its layers to another stacking.", "The layer is a half-metal, whose Fermi level lies in the gap of one spin.", "Unlike the crystal, the free layer has moments, from a start with parallel spins, which alone was tried.", "The remaining notes are on the crystal's structure and ground state.", "The ground state's Fermi level lies about 0.2 eV below a gap of about 1.4 eV, with 1 hole between them for every 12 atoms."]}, "run_times": {"this_property": ["r²SCAN+rVV10 single point, 12 runs (12 atoms): from 10 s (64 k-points, spin-polarised, cell with vacuum) to 55 s (768 k-points) on 16 vCPUs (AMD EPYC), summing to 4.7 min.", "r²SCAN+rVV10 single point (12 atoms, 64 k-points, cell with vacuum): 18 s on 4 vCPUs (AMD EPYC).", "r²SCAN+rVV10 relaxation in a fixed cell, 3 runs (12 atoms, 64 k-points, spin-polarised, cell with vacuum, 4 steps): 14 to 18 s each on 16 vCPUs (AMD EPYC), summing to 48 s.", "r²SCAN+rVV10 single point with band energies, 2 runs (12 atoms, 64 k-points, spin-polarised, cell with vacuum): 22 s (bands at 38 k-points) and 24 s (bands at 54 k-points) on 16 vCPUs (AMD EPYC).", "Together these used 1.7 vCPU-hours."]}}